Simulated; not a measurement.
{"material": "amorphous GeO₂", "defect": "Hf in place of Ge", "method": "These results are calculated by density functional theory, in the hybrid HSE06 unless a key names another functional. The film is modelled by 6 periodic cells, with no surface, which were chosen from 11 for a low energy and a wide gap. First the learned potential PET-MAD-S 1.6 quenched them from the melt at about 60 K/ps, with springs to keep hot anions from pairing. r²SCAN then aged each by keeping whichever of over 100 local disturbances lowered it, and r²SCAN+rVV10 relaxed it to zero stress. Plain r²SCAN then relaxed its atoms once more. Each site is a random Ge atom of a cell. The film only relaxes about the defect, and isn't melted or annealed with it, so an impurity that was there during growth may be bonded otherwise. Our plane-wave PAW DFT code relaxed each charge at fixed volume and spin, first in r²SCAN (500 eV) from distorted starts and from the neighbouring charges' structures, and then in HSE06 (450 eV) from the best of those, at the k-point (¼, ¼, ¼), with Γ too for the band edges. Spin–orbit coupling and zero-point motion are left out. Charged cells have Kumagai and Oba's correction, and vertical levels that of Gake et al., both in our own code, with the film's dielectric constants from perturbation theory in r²SCAN, at Γ in one to three of its cells.", "known_error": "In our tests, mostly on vacancies, H and main-group guests in oxides and nitrides, a site's thermodynamic level in HSE06 moved by 0.05 eV in VASP at the same structures (root mean square), by 0.2 in a cell four times as large, and by 0.2 with 60% more starts, which moved a mean of six sites by 0.1. Most hardly moved, and a few by 1 eV or more. Those starts moved HSE06's vertical levels by 0.4 eV, and formation energies in both HSE06 and r²SCAN by 0.2, apart from two sites in Si₃N₄. Where we compared them, HSE06's gaps of such cells lay from about 1.5 eV under measured ones (SiO₂ and AlN) to about 1 over (Nb₂O₅), so whether a level near an edge is in a real film's gap isn't settled.", "check_against_measurements": "In HSE06, eleven vertical levels in amorphous oxides were 0.9 eV from measured absorption, photoemission and detrapping energies (root mean square), which misses our bar of 0.6, though an absorption also has the attraction that these leave out. The error in a change was 1.2 eV, against 2.1 for predicting none. HSE06's thermodynamic levels in two silicate glasses failed against redox potentials in melts: under 80% of pairs were in order, and changes were worse than predicting none. A melt compensates each charge and these cells don't, and the errors follow the defect's charge, by about 1 eV for each unit.", "definitions": "A level is the Fermi level at which two relaxed charges are equal in energy, whatever barrier lies between them. A vertical level keeps the atoms of its first charge, and has no attraction between electron and hole. Each method's edges are its own highest filled and lowest empty levels of the same cell with nothing added. They can be tail states, and they and the film's own traps can lie on the miscoordinated atoms that a fast quench leaves. U is the level at which a charge gains an electron less that at which it loses one. It is given only at sites where every carrier is on or beside the defect, and the spin on the Hf changes in both steps with no bond between anions made or broken, so its mean needn't be the difference of the mean levels. A carrier counts as spread if under about half of it lies in a sphere of 15 atoms' volume. So small a cell can't hold a shallow, hydrogen-like state. A state with no unpaired electron is spin-restricted. Each method has its own state of each charge, which is the lowest that it found, except that one with a spread carrier has to be 0.7 eV lower to count, and one with a carrier trapped elsewhere 0.5 eV. Charges that weren't tried can be lower, as the film itself can trap further carriers. A bond is any contact within 0.45 Å of the covalent radii's sum that no third atom bridges at over 80°. Formation energies have the Fermi level at the method's own valence edge, and exchange atoms with hcp Hf and Ge. They leave out what the glass itself gained, where undoing the defect shows a gain. If the Hf held all the change, its formal valence would be the charge plus 4. An atom's spin or share is that in its Voronoi cell.", "charges_tried": ["+1", "0", "−1"], "site": "6 of 6", "place_angstrom": [4.03, 10.02, 10.54], "bonds_of_the_Ge_that_was_there_in_r2scan": "O at 1.73, O at 1.76, O at 1.76, O at 1.77 Å", "the_host_cells_atoms_by_number_of_bonds_in_r2scan": {"Ge": {"4": 36}, "O": {"2": 72}}, "structure_before_relaxing_made_from_the_r2scan_host": {"lattice_angstrom": [[12.216, -0.336, -0.375], [-0.352, 12.298, 0.174], [-0.378, 0.186, 11.481]], "positions_angstrom": {"Ge1": [4.86, 0.44, 0.19], "Ge2": [6.83, 8.52, 10.1], "Ge3": [-0.54, 3.35, 10.43], "Ge4": [0.73, 9.36, 10.86], "Ge5": [4.32, 2.21, 8.97], "Ge6": [9.07, 8.0, 1.31], "Ge7": [1.39, 0.42, 5.83], "Ge8": [5.92, 10.61, 8.27], "Ge9": [1.84, 3.31, 5.37], "Ge10": [2.24, 6.26, 4.77], "Ge11": [1.4, 2.48, 8.1], "Ge12": [11.34, 9.26, 7.46], "Ge13": [0.03, 0.58, 3.05], "Ge14": [2.13, 7.08, 8.0], "Ge15": [7.05, 9.04, 5.98], "Ge16": [1.27, 8.75, 3.51], "Ge17": [6.58, 1.39, 7.22], "Ge18": [6.08, 2.75, 1.65], "Ge19": [10.29, 5.98, 3.48], "Ge20": [3.29, 4.46, 1.14], "Ge21": [4.14, 5.23, 9.86], "Ge22": [1.81, 9.72, 6.42], "Ge23": [-0.35, 6.58, 10.3], "Ge24": [3.63, 7.49, 2.4], "Ge25": [1.88, 1.79, 1.03], "Ge26": [6.91, 4.95, 11.27], "Ge27": [7.38, 5.02, 2.96], "Ge28": [11.21, 3.07, 3.67], "Ge29": [9.01, 1.97, 5.55], "Ge30": [6.43, 7.96, 3.19], "Ge31": [9.42, 6.96, 6.29], "Ge32": [11.46, 10.01, 1.29], "Ge33": [9.22, 1.82, 8.48], "Ge34": [9.28, 11.52, 6.87], "Ge35": [8.71, 6.24, 9.04], "O36": [11.63, 1.87, 2.5], "O37": [2.03, 3.4, 1.7], "O38": [2.29, 3.55, 7.04], "O39": [2.88, 4.55, 10.86], "O40": [0.54, 10.41, 0.48], "O41": [0.18, 3.42, 8.85], "O42": [-0.02, 9.72, 9.33], "O43": [9.75, 2.62, 7.01], "O44": [10.88, 11.55, 1.84], "O45": [1.59, 0.6, 2.27], "O46": [3.52, 6.52, 8.88], "O47": [2.37, 8.69, 2.14], "O48": [0.56, 1.89, -0.12], "O49": [5.15, 1.23, 10.16], "O50": [9.58, 0.33, 5.34], "O51": [1.99, 6.26, 6.47], "O52": [7.41, 7.42, 8.84], "O53": [8.11, 7.6, -0.08], "O54": [2.33, 1.67, 4.97], "O55": [-0.35, 4.98, 11.04], "O56": [7.47, 2.04, 8.59], "O57": [10.27, 6.95, 2.03], "O58": [6.99, 3.31, 3.04], "O59": [6.51, 3.29, 11.62], "O60": [4.78, 3.91, 1.82], "O61": [9.41, 0.08, 8.22], "O62": [2.63, 1.84, 9.15], "O63": [5.15, 8.23, 2.01], "O64": [6.4, 11.95, 7.29], "O65": [4.89, 1.72, 7.39], "O66": [8.73, 5.37, 3.98], "O67": [9.08, 5.65, 7.42], "O68": [2.01, 11.43, 6.69], "O69": [8.31, 10.18, 6.35], "O70": [6.22, 6.23, 3.46], "O71": [10.04, 9.28, 0.63], "O72": [10.02, 8.15, 7.45], "O73": [4.78, 3.89, 8.95], "O74": [5.81, 9.23, 7.19], "O75": [5.75, 1.04, 1.59], "O76": [2.24, 9.49, 4.76], "O77": [9.56, 2.81, 4.15], "O78": [-0.15, 12.2, 4.83], "O79": [3.34, 1.26, 0.28], "O80": [10.88, 10.87, 7.05], "O81": [10.2, 6.75, 9.81], "O82": [3.65, 7.04, 4.11], "O83": [11.3, 4.65, 2.97], "O84": [0.3, 7.75, 11.42], "O85": [0.6, 6.76, 8.8], "O86": [2.43, 4.57, 4.33], "O87": [7.99, 8.47, 2.6], "O88": [8.1, 4.91, 10.01], "O89": [4.17, 11.19, 11.86], "O90": [10.01, 2.49, 9.87], "O91": [5.13, 8.65, 10.6], "O92": [2.62, 8.74, 7.64], "O93": [0.89, 7.09, 3.99], "O94": [7.26, 2.0, 5.72], "O95": [0.08, 3.34, 5.4], "O96": [2.45, 9.33, 10.61], "O97": [4.36, 10.87, 9.03], "O98": [10.63, 6.73, 5.05], "O99": [-0.19, 9.58, 3.14], "O100": [7.88, 5.41, 1.32], "O101": [7.87, 7.52, 5.71], "O102": [6.14, 9.1, 4.48], "O103": [7.12, 10.16, 9.5], "O104": [0.17, 9.12, 6.52], "O105": [5.48, 5.87, 10.8], "O106": [0.64, 1.18, 7.22], "O107": [3.06, 6.14, 1.46], "Hf108": [4.03, 10.02, 10.54]}}, "gap_in_hse06_ev": 5.16, "gap_in_r2scan_ev": 3.88, "levels": [{"charges": "+1/0", "above_valence_edge_in_hse06_ev": 0.63, "below_conduction_edge_in_hse06_ev": 4.52, "above_valence_edge_in_r2scan_ev": -0.11, "notes_on_hse06": ["Here the spin changes on the atoms beside the Hf, and hardly on the Hf itself."]}, {"charges": "0/−1", "above_valence_edge_in_hse06_ev": null, "below_conduction_edge_in_hse06_ev": null, "notes_on_hse06": ["Here there is no value, as a carrier is spread over the cell at charge −1."]}], "vertical_levels": [{"from_charge": "+1", "to_charge": "0", "above_valence_edge_in_hse06_ev": 2.7, "below_conduction_edge_in_hse06_ev": 2.46}], "states_in_hse06": [{"charge": "+1", "unpaired_electrons": 1, "carriers": "on or beside the defect", "lowest_of_the_charges_tried_at_fermi_levels": "below 0.63 eV", "formation_energy_in_r2scan_ev": -5.4, "correction_included_in_hse06_ev": 0.46, "bonds_of_the_added_Hf": "O at 1.91, O at 1.91, O at 2.02, O at 2.09, O at 2.26 Å", "atoms_with_most_spin": [{"atom": "O91", "spin": 0.57, "from_the_added_atom_angstrom": 2.1, "bonds": "Ge at 1.80, Hf at 2.09 Å"}, {"atom": "O97", "spin": 0.44, "from_the_added_atom_angstrom": 2.0, "bonds": "Ge at 1.76, Hf at 2.02 Å"}], "other_minima": [{"uncorrected_energy_over_this_in_hse06_ev": 0.33, "unpaired_electrons": 1}, {"uncorrected_energy_over_this_in_hse06_ev": 0.63, "unpaired_electrons": 1}], "unpaired_electrons_tried_in_either_method": [1], "starts": {"HSE06": 3, "r²SCAN": 12}, "largest_force_ev_per_angstrom": 0.02, "relaxed_positions_of_atoms_that_moved_over_0.15_angstrom": {"Ge1": [4.58, 0.63, 0.66], "Ge2": [7.4, 8.31, 9.9], "Ge3": [-0.69, 3.25, 10.62], "Ge5": [4.08, 2.23, 9.2], "Ge6": [9.34, 8.13, 1.19], "Ge8": [6.15, 10.33, 8.26], "Ge9": [1.7, 3.26, 5.46], "Ge11": [1.17, 2.49, 8.21], "Ge13": [-0.2, 0.86, 3.31], "Ge14": [2.36, 7.05, 7.97], "Ge15": [7.13, 9.21, 5.71], "Ge17": [6.41, 1.21, 7.63], "Ge18": [6.28, 2.85, 1.62], "Ge20": [3.62, 4.67, 0.78], "Ge21": [4.45, 5.21, 9.5], "Ge23": [-0.2, 6.4, 10.22], "Ge25": [1.79, 2.14, 1.36], "Ge26": [7.21, 4.77, 11.1], "Ge27": [7.39, 5.26, 2.7], "Ge28": [10.82, 3.05, 3.94], "Ge29": [8.78, 2.23, 6.04], "Ge30": [6.48, 8.21, 2.88], "Ge31": [9.4, 7.03, 6.07], "Ge32": [11.69, 10.18, 1.34], "Ge33": [9.03, 1.65, 8.91], "Ge35": [8.9, 5.91, 8.71], "O36": [10.64, 1.6, 3.0], "O37": [2.35, 3.77, 1.49], "O38": [1.95, 3.65, 7.16], "O39": [3.13, 4.69, 10.54], "O41": [-0.19, 3.22, 8.96], "O42": [-0.06, 9.57, 9.28], "O43": [9.37, 2.76, 7.6], "O44": [11.45, 11.83, 1.72], "O45": [1.12, 1.95, 2.95], "O46": [3.93, 6.56, 8.56], "O48": [0.6, 1.98, 0.12], "O49": [4.66, 1.83, 10.79], "O50": [9.54, 0.69, 5.65], "O51": [2.06, 6.4, 6.4], "O52": [7.59, 7.09, 8.7], "O53": [8.91, 7.58, -0.4], "O54": [2.42, 1.68, 5.32], "O56": [7.28, 1.65, 9.09], "O57": [10.46, 7.08, 1.99], "O58": [7.07, 3.57, 3.01], "O59": [6.95, 3.15, 11.7], "O60": [5.13, 4.16, 1.42], "O61": [9.35, 0.01, 8.37], "O62": [2.37, 2.02, 9.38], "O63": [5.02, 8.51, 1.8], "O64": [6.32, 11.82, 7.44], "O65": [4.7, 1.2, 7.95], "O66": [8.66, 5.75, 3.74], "O67": [9.01, 5.59, 6.99], "O69": [8.27, 10.46, 6.07], "O70": [6.18, 6.49, 3.01], "O71": [10.14, 9.62, 0.82], "O72": [9.89, 8.22, 7.26], "O73": [4.78, 3.74, 8.64], "O74": [5.93, 9.16, 6.98], "O75": [5.65, 1.27, 1.91], "O76": [2.3, 9.3, 4.85], "O77": [9.35, 3.31, 4.83], "O79": [2.94, 0.85, 1.14], "O81": [10.49, 6.44, 9.15], "O82": [3.69, 6.84, 3.94], "O83": [11.1, 4.51, 3.01], "O84": [0.13, 7.68, 11.37], "O85": [1.06, 6.51, 8.99], "O86": [2.33, 4.48, 4.41], "O87": [7.91, 8.64, 2.04], "O88": [8.41, 4.67, 9.84], "O89": [4.18, 11.45, 12.06], "O90": [9.92, 2.21, 10.3], "O91": [5.76, 8.51, 10.61], "O94": [7.04, 2.05, 6.23], "O95": [-0.05, 3.14, 5.39], "O96": [2.41, 9.23, 10.76], "O97": [4.88, 10.24, 9.48], "O99": [-0.08, 9.69, 3.2], "O100": [8.0, 5.5, 1.06], "O101": [7.95, 7.72, 5.37], "O102": [6.23, 9.31, 4.19], "O103": [7.59, 9.88, 9.16], "O105": [5.83, 5.65, 10.46], "O106": [0.61, 1.08, 7.38], "O107": [3.44, 6.37, 1.03], "Hf108": [4.19, 9.69, 11.3]}}, {"charge": "0", "unpaired_electrons": 0, "lowest_of_the_charges_tried_at_fermi_levels": "above 0.63 eV", "formation_energy_in_r2scan_ev": -5.51, "bonds_of_the_added_Hf": "O at 1.94, O at 1.95, O at 1.96, O at 1.98, O at 2.58 Å", "unpaired_electrons_tried_in_either_method": [0], "starts": {"HSE06": 1, "r²SCAN": 10}, "largest_force_ev_per_angstrom": 0.031, "relaxed_positions_of_atoms_that_moved_over_0.15_angstrom": {"Ge1": [4.67, 0.58, 0.61], "Ge2": [7.26, 8.32, 9.96], "Ge3": [-0.66, 3.25, 10.62], "Ge5": [4.13, 2.19, 9.16], "Ge6": [9.31, 8.12, 1.16], "Ge8": [6.05, 10.42, 8.24], "Ge11": [1.22, 2.47, 8.21], "Ge13": [-0.16, 0.84, 3.28], "Ge14": [2.35, 7.04, 7.97], "Ge15": [7.11, 9.21, 5.72], "Ge17": [6.46, 1.23, 7.56], "Ge18": [6.28, 2.86, 1.62], "Ge20": [3.61, 4.67, 0.79], "Ge21": [4.43, 5.19, 9.51], "Ge23": [-0.2, 6.41, 10.23], "Ge25": [1.85, 2.07, 1.32], "Ge26": [7.21, 4.77, 11.11], "Ge27": [7.38, 5.27, 2.71], "Ge28": [10.88, 3.07, 3.91], "Ge29": [8.84, 2.22, 6.02], "Ge30": [6.44, 8.22, 2.86], "Ge31": [9.38, 7.03, 6.1], "Ge32": [11.67, 10.14, 1.33], "Ge33": [9.07, 1.66, 8.89], "Ge35": [8.87, 5.98, 8.76], "O36": [10.71, 1.63, 2.95], "O37": [2.39, 3.71, 1.5], "O38": [1.99, 3.64, 7.16], "O39": [3.12, 4.67, 10.55], "O41": [-0.13, 3.22, 8.97], "O42": [-0.06, 9.56, 9.3], "O43": [9.45, 2.74, 7.57], "O44": [11.42, 11.81, 1.71], "O45": [1.22, 1.84, 2.91], "O46": [3.91, 6.55, 8.58], "O48": [0.62, 1.97, 0.12], "O49": [4.74, 1.77, 10.73], "O50": [9.53, 0.66, 5.65], "O51": [2.08, 6.37, 6.39], "O52": [7.55, 7.13, 8.72], "O53": [8.89, 7.61, -0.44], "O54": [2.45, 1.67, 5.32], "O56": [7.31, 1.7, 9.03], "O57": [10.44, 7.07, 1.98], "O58": [7.05, 3.58, 3.02], "O59": [6.97, 3.15, 11.72], "O60": [5.14, 4.17, 1.41], "O61": [9.39, 0.0, 8.39], "O62": [2.43, 1.97, 9.35], "O63": [4.99, 8.55, 1.85], "O65": [4.75, 1.23, 7.85], "O66": [8.66, 5.73, 3.75], "O67": [9.02, 5.6, 7.05], "O69": [8.34, 10.39, 6.05], "O70": [6.18, 6.5, 3.04], "O71": [10.12, 9.61, 0.82], "O72": [9.89, 8.22, 7.28], "O73": [4.76, 3.74, 8.62], "O74": [5.87, 9.24, 6.95], "O75": [5.65, 1.28, 1.89], "O76": [2.28, 9.3, 4.85], "O77": [9.4, 3.3, 4.81], "O79": [2.99, 0.8, 1.01], "O81": [10.47, 6.47, 9.21], "O82": [3.66, 6.87, 3.91], "O83": [11.13, 4.54, 3.01], "O84": [0.17, 7.66, 11.38], "O85": [1.03, 6.49, 8.96], "O87": [7.93, 8.61, 2.1], "O88": [8.43, 4.7, 9.87], "O89": [4.31, 11.41, 12.06], "O90": [9.94, 2.22, 10.28], "O91": [5.74, 8.46, 10.78], "O94": [7.08, 2.12, 6.18], "O95": [0.0, 3.14, 5.36], "O96": [2.43, 9.21, 10.71], "O97": [4.68, 10.6, 9.27], "O99": [-0.11, 9.69, 3.21], "O100": [8.0, 5.5, 1.07], "O101": [7.9, 7.68, 5.45], "O102": [6.25, 9.32, 4.19], "O103": [7.45, 9.89, 9.18], "O105": [5.82, 5.6, 10.46], "O106": [0.62, 1.08, 7.36], "O107": [3.38, 6.36, 1.05], "Hf108": [4.27, 9.77, 10.99]}}, {"charge": "−1", "unpaired_electrons": 1, "carriers": "some spread over the cell", "bonds_of_the_added_Hf": "O at 1.94, O at 1.96, O at 1.96, O at 1.98, O at 2.54 Å", "atoms_with_most_spin": [{"atom": "Ge14", "spin": 0.04, "from_the_added_atom_angstrom": 4.5, "bonds": "O at 1.74, O at 1.75, O at 1.76, O at 1.76 Å"}], "other_minima": [{"uncorrected_energy_over_this_in_hse06_ev": 0.42, "unpaired_electrons": 1, "carriers": "some trapped elsewhere in the film"}], "unpaired_electrons_tried_in_either_method": [1], "starts": {"HSE06": 3, "r²SCAN": 8}, "largest_force_ev_per_angstrom": 0.026, "relaxed_positions_of_atoms_that_moved_over_0.15_angstrom": {"Ge1": [4.68, 0.57, 0.6], "Ge2": [7.25, 8.3, 9.92], "Ge3": [-0.67, 3.25, 10.63], "Ge5": [4.13, 2.18, 9.15], "Ge6": [9.32, 8.12, 1.12], "Ge8": [6.05, 10.4, 8.21], "Ge11": [1.21, 2.49, 8.21], "Ge13": [-0.17, 0.84, 3.27], "Ge14": [2.37, 7.04, 7.97], "Ge15": [7.1, 9.2, 5.69], "Ge17": [6.46, 1.22, 7.55], "Ge18": [6.29, 2.85, 1.62], "Ge19": [10.36, 6.06, 3.37], "Ge20": [3.62, 4.66, 0.77], "Ge21": [4.46, 5.18, 9.49], "Ge23": [-0.2, 6.4, 10.25], "Ge25": [1.86, 2.06, 1.31], "Ge26": [7.24, 4.74, 11.09], "Ge27": [7.41, 5.27, 2.69], "Ge28": [10.88, 3.08, 3.9], "Ge29": [8.84, 2.21, 6.01], "Ge30": [6.45, 8.23, 2.81], "Ge31": [9.38, 7.03, 6.08], "Ge32": [11.67, 10.15, 1.31], "Ge33": [9.07, 1.63, 8.88], "Ge35": [8.89, 5.96, 8.74], "O36": [10.71, 1.64, 2.93], "O37": [2.39, 3.7, 1.48], "O38": [1.99, 3.64, 7.15], "O39": [3.14, 4.64, 10.53], "O41": [-0.12, 3.26, 8.98], "O43": [9.46, 2.71, 7.56], "O44": [11.38, 11.81, 1.7], "O45": [1.22, 1.81, 2.9], "O46": [3.94, 6.54, 8.56], "O48": [0.63, 1.94, 0.1], "O49": [4.74, 1.76, 10.72], "O50": [9.52, 0.65, 5.62], "O51": [2.08, 6.37, 6.38], "O52": [7.54, 7.09, 8.69], "O53": [8.89, 7.59, -0.47], "O54": [2.44, 1.66, 5.33], "O55": [-0.4, 4.9, 11.15], "O56": [7.31, 1.67, 9.02], "O57": [10.45, 7.08, 1.95], "O58": [7.07, 3.58, 3.01], "O59": [6.98, 3.13, 11.72], "O60": [5.14, 4.16, 1.41], "O61": [9.4, -0.03, 8.37], "O62": [2.43, 1.96, 9.34], "O63": [5.0, 8.55, 1.8], "O65": [4.75, 1.21, 7.84], "O66": [8.69, 5.73, 3.73], "O67": [9.04, 5.58, 7.03], "O69": [8.33, 10.38, 6.01], "O70": [6.2, 6.5, 3.0], "O71": [10.13, 9.61, 0.76], "O72": [9.89, 8.22, 7.27], "O73": [4.79, 3.72, 8.6], "O74": [5.85, 9.24, 6.92], "O75": [5.66, 1.27, 1.89], "O76": [2.28, 9.33, 4.82], "O77": [9.41, 3.3, 4.8], "O79": [3.0, 0.78, 1.01], "O81": [10.48, 6.47, 9.2], "O82": [3.67, 6.88, 3.89], "O83": [11.15, 4.55, 3.0], "O84": [0.14, 7.69, 11.39], "O85": [1.05, 6.5, 9.0], "O87": [7.94, 8.63, 2.06], "O88": [8.44, 4.66, 9.84], "O89": [4.33, 11.4, 12.06], "O90": [9.94, 2.18, 10.28], "O91": [5.73, 8.43, 10.74], "O94": [7.08, 2.11, 6.18], "O95": [0.0, 3.15, 5.36], "O96": [2.43, 9.21, 10.7], "O97": [4.7, 10.6, 9.26], "O98": [10.68, 6.81, 4.92], "O99": [-0.11, 9.7, 3.19], "O100": [8.03, 5.48, 1.06], "O101": [7.89, 7.66, 5.45], "O102": [6.26, 9.32, 4.16], "O103": [7.45, 9.86, 9.14], "O105": [5.84, 5.58, 10.46], "O106": [0.59, 1.1, 7.36], "O107": [3.38, 6.35, 1.02], "Hf108": [4.28, 9.76, 10.98]}}]}